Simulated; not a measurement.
{"formula": "LiLa2VO6", "space_group": "P-1", "property": "electronic permittivity and Born charges", "method": {"name": "HSE06 perturbation theory, with the ions held, on the structure from r²SCAN", "program": "dft", "known_error": "In our tests of HSE06 on 19 crystals without moments, the electronic permittivity was typically 2% from the measured one, and at worst 35% too low."}, "notes": ["The indices and the reflectance, at normal incidence, hold well below the gap and above the vibrations, and the polarisability is by Clausius and Mossotti's relation. A single permittivity is a mean over directions, and the single index and the reflectance follow from the mean electronic permittivity. The principal indices are listed lowest first, and the birefringence is their spread.", "Tensors have x along a and y in the plane of a and b, and a Born tensor is that of the atom at its site's listed position, with a row for each direction of the field. An element's sites are numbered in the structure's order.", "The structure's stability wasn't tested in HSE06.", "The remaining notes are on the crystal's structure and ground state.", "In a chromate or an alkali metal's vanadate, the gap in r²SCAN can be too wide, as four were by 15 to 23% in our tests."], "structure": {"cell": {"a": 5.822, "b": 5.81, "c": 8.52, "alpha": 98.07, "beta": 100.77, "gamma": 92.75}, "sites": [["Li", "2i", 0.1648, 0.1644, 0.5003], ["La", "2i", 0.2098, 0.475, 0.8511], ["La", "2i", 0.2951, 0.0393, 0.1498], ["V", "2i", 0.2903, 0.6787, 0.4394], ["O", "2i", 0.0045, 0.7497, 0.9978], ["O", "2i", 0.0746, 0.8569, 0.3668], ["O", "2i", 0.1721, 0.4017, 0.3591], ["O", "2i", 0.3435, 0.7261, 0.6441], ["O", "2i", 0.4737, 0.2405, 0.6387], ["O", "2i", 0.4934, 0.248, 0.9929]], "relaxed_in": "r²SCAN", "starting_structure": "a measured one from the Crystallography Open Database"}, "values": {"electronic_permittivity": 3.7, "refractive_index": 1.92, "principal_refractive_indices": [1.888, 1.94, 1.946], "birefringence": 0.058, "reflectance_below_the_gap": 0.1, "electronic_polarisability_Å3_per_formula_unit": 15.8, "electronic_permittivity_tensor": [[3.67, 0.09, 0.04], [0.09, 3.68, -0.04], [0.04, -0.04, 3.77]], "born_charges_e": [{"site": "Li", "mean": 1.12, "tensor": [[1.29, 0.03, -0.1], [0.03, 1.29, 0.1], [-0.09, 0.08, 0.78]]}, {"site": "La1", "mean": 4.1, "tensor": [[4.52, 0.08, 0.07], [0.21, 3.69, -0.07], [-0.09, -0.3, 4.1]]}, {"site": "La2", "mean": 4.15, "tensor": [[3.73, 0.25, 0.1], [0.12, 4.61, -0.07], [0.25, 0.15, 4.1]]}, {"site": "V", "mean": 3.5, "tensor": [[3.34, 0.15, 0.19], [0.15, 3.35, -0.18], [0.19, -0.16, 3.81]]}, {"site": "O1", "mean": -2.62, "tensor": [[-2.82, -0.02, -0.11], [-0.06, -2.82, -0.08], [-0.02, -0.08, -2.23]]}, {"site": "O2", "mean": -1.9, "tensor": [[-2.1, 0.5, -0.37], [0.5, -2.06, 0.34], [-0.45, 0.42, -1.53]]}, {"site": "O3", "mean": -1.84, "tensor": [[-1.38, -0.3, -0.42], [-0.29, -2.65, -0.73], [-0.38, -0.74, -1.51]]}, {"site": "O4", "mean": -2.02, "tensor": [[-1.14, -0.22, -0.08], [-0.22, -1.15, 0.12], [-0.1, 0.13, -3.78]]}, {"site": "O5", "mean": -1.82, "tensor": [[-2.59, -0.38, 0.67], [-0.39, -1.41, 0.44], [0.67, 0.41, -1.44]]}, {"site": "O6", "mean": -2.66, "tensor": [[-2.85, -0.08, 0.06], [-0.06, -2.85, 0.13], [0.01, 0.08, -2.29]]}]}, "ground_state": {"method": "r²SCAN", "program": "dft", "energy_above_hull_meV_per_atom": 0, "magnetic_order": "none"}, "run_times": {"this_property": ["HSE06 single point (20 atoms, 12 k-points): 13 s on 16 vCPUs (AMD EPYC).", "HSE06 DFPT permittivity and Born charges with their ground state (20 atoms, 12 k-points, further k-points of its own for the field's response): 80 s on 16 vCPUs (AMD EPYC).", "Together these used 25 vCPU-minutes."]}}